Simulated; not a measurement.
{"series": "Single H atoms in oxygen vacancies in amorphous In–Ga oxides", "what_changes": "Ga's share of the cations, and the rate of cooling where the members' names differ in it", "about": "These values are gathered from the members' own records, and the series may have further members that aren't given here. A pair of members is compared in the methods that have both. The methods disagree on it if two put it in opposite orders, each by more than any stated margin, and it's otherwise too close to tell if one is within that margin. Signs are counted likewise. A percentage is null where the mean size is within the margin. Agreement between methods doesn't show that they're right.", "quantities": [{"quantity": "the share of sites that aren't at charge +1 with the Fermi level at the conduction edge, before any hop, in %", "methods_and_checks": ["Plane-wave PAW DFT, in periodic amorphous cells of about 72 metal atoms that a learned potential quenched and r²SCAN relaxed. r²SCAN found the structures, and the hybrids are single points there. DD-PBE0 has 1/ε∞ of exact exchange, and HISS is a double range-separated hybrid. \"HSE06, relaxed\" is no single point, but has each structure converged again in HSE06. At each charge DFT relaxed starting structures about the site, and for a full shell that stayed there a learned potential proposed more. The lowest form at the site was taken, which needn't be the lowest in the cell. Where hops were searched, it then settled, step by step, into any lower minimum that it reaches with its electrons kept, either over less than 0.2 eV or, if that minimum is no hop away, by a way no higher than its lowest hop. Values are for the settled form unless they say otherwise. Only forms with the H on metal were searched, and a hydroxyl beside trapped electrons may lie lower. Further electrons count as the defect's if a metal within 4.2 Å of the H has a good share of them, so their trap may be a new bond beside it. Some starts at −1 moved metals or an O by 1 to 3 Å to make room for one, and how fast such a form arises is unknown. The learned potential followed up only the first round of those starts, and only where that gave a new or lower form. A formation energy has the Fermi level at the conduction edge, counts O from ½O₂ and H from ½H₂ at rest, and has Kumagai and Oba's correction for a charge's images. A level (q/q′) is the Fermi level at which those charges tie. Levels are counted from the same method's conduction edge in the perfect cell, with its atoms at rest, so a negative one is in the gap and a positive one in the band. A site that traps nothing in r²SCAN counts as a donor in the hybrids too, in which no search was made. From each method's conduction edge, 29 levels lay on average 0.57 eV higher in r²SCAN than in the RPA with G₀W₀'s edge, and 0.40 higher in HSE06 (19 and 14% of G₀W₀'s gap). DD-PBE0's and HISS's differed from the RPA's by 2 and 5% of it (root mean squares), though their gaps are 17% wider. In a larger sample r²SCAN's offset from the RPA was about 60% greater in Ga₂O₃ than in In-rich films, and HSE06's 35% (from seven and eight levels), so both probably understate a fall in levels with Ga. Shallow forms may ionise in a larger cell, and are commonest in films with little Ga. We found no measured thermodynamic level or formation energy of this defect in an amorphous film, so those and their trends with composition are unchecked. In crystalline ZnO, r²SCAN makes H on an O site a shallow donor, as is observed. Five of hydrogen's harmonic wavenumbers in crystalline ZnO and In₂O₃ were 5.3% from measured ones in r²SCAN (root mean square, with the stretches' anharmonicity taken out), which just misses our bar of 5%. This defect's two were 8% low and 5% high. HSE06's gap of amorphous InGaZnO₄ is 21% under measured ones, and DD-PBE0's and HISS's are 8 to 9% over."], "members": [{"member": "In:Ga:Zn = 1:0:0, cooled at 30 K/ps", "note": "Of 21 sites.", "r²SCAN": 0.0, "HSE06": 0.0, "DD-PBE0": 0.0, "HISS": 0.0}, {"member": "In:Ga:Zn = 3:1:0, cooled at 10 K/ps", "note": "Of 24 sites.", "r²SCAN": 0.0, "HSE06": 0.0, "DD-PBE0": 0.0, "HISS": 4.0}, {"member": "In:Ga:Zn = 2:1:0, cooled at 10 K/ps", "note": "Of 24 sites.", "r²SCAN": 0.0, "HSE06": 0.0, "DD-PBE0": 0.0, "HISS": 0.0}, {"member": "In:Ga:Zn = 1:1:0, cooled at 10 K/ps", "note": "Of 24 sites.", "r²SCAN": 0.0, "HSE06": 4.0, "DD-PBE0": 12.0, "HISS": 8.0}, {"member": "In:Ga:Zn = 1:2:0, cooled at 10 K/ps", "note": "Of 24 sites.", "r²SCAN": 0.0, "HSE06": 4.0, "DD-PBE0": 38.0, "HISS": 29.0}, {"member": "In:Ga:Zn = 1:5:0, cooled at 10 K/ps", "note": "Of 24 sites.", "r²SCAN": 4.0, "HSE06": 8.0, "DD-PBE0": 75.0, "HISS": 42.0}, {"member": "In:Ga:Zn = 0:1:0, cooled at 10 K/ps", "note": "Of 24 sites.", "r²SCAN": 17.0, "HSE06": 46.0, "DD-PBE0": 92.0, "HISS": 88.0}], "agreement": {"margin": 15.0, "all methods": {"on_each_member's_sign": {"agree": 1, "disagree": 0, "too_close_to_tell": 6}, "on_each_pair's_order": {"agree": 5, "disagree": 0, "too_close_to_tell": 16}}, "HSE06 against r²SCAN": {"on_each_member's_sign": {"agree": 1, "disagree": 0, "too_close_to_tell": 6}, "on_each_pair's_order": {"agree": 5, "disagree": 0, "too_close_to_tell": 16}, "mean_difference": 5.86, "mean_absolute_difference_as_percent_of_the_mean_size": null, "mean_absolute_difference_in_changes_between_members_as_percent_of_their_mean_size": null}, "DD-PBE0 against r²SCAN": {"on_each_member's_sign": {"agree": 1, "disagree": 0, "too_close_to_tell": 6}, "on_each_pair's_order": {"agree": 5, "disagree": 0, "too_close_to_tell": 16}, "mean_difference": 28.0, "mean_absolute_difference_as_percent_of_the_mean_size": null, "mean_absolute_difference_in_changes_between_members_as_percent_of_their_mean_size": null}, "HISS against r²SCAN": {"on_each_member's_sign": {"agree": 1, "disagree": 0, "too_close_to_tell": 6}, "on_each_pair's_order": {"agree": 5, "disagree": 0, "too_close_to_tell": 16}, "mean_difference": 21.4, "mean_absolute_difference_as_percent_of_the_mean_size": null, "mean_absolute_difference_in_changes_between_members_as_percent_of_their_mean_size": null}}}, {"quantity": "the mean over sites of the level (+1/−1) from the conduction edge, in eV", "methods_and_checks": ["Plane-wave PAW DFT, in periodic amorphous cells of about 72 metal atoms that a learned potential quenched and r²SCAN relaxed. r²SCAN found the structures, and the hybrids are single points there. DD-PBE0 has 1/ε∞ of exact exchange, and HISS is a double range-separated hybrid. \"HSE06, relaxed\" is no single point, but has each structure converged again in HSE06. At each charge DFT relaxed starting structures about the site, and for a full shell that stayed there a learned potential proposed more. The lowest form at the site was taken, which needn't be the lowest in the cell. Where hops were searched, it then settled, step by step, into any lower minimum that it reaches with its electrons kept, either over less than 0.2 eV or, if that minimum is no hop away, by a way no higher than its lowest hop. Values are for the settled form unless they say otherwise. Only forms with the H on metal were searched, and a hydroxyl beside trapped electrons may lie lower. Further electrons count as the defect's if a metal within 4.2 Å of the H has a good share of them, so their trap may be a new bond beside it. Some starts at −1 moved metals or an O by 1 to 3 Å to make room for one, and how fast such a form arises is unknown. The learned potential followed up only the first round of those starts, and only where that gave a new or lower form. A formation energy has the Fermi level at the conduction edge, counts O from ½O₂ and H from ½H₂ at rest, and has Kumagai and Oba's correction for a charge's images. A level (q/q′) is the Fermi level at which those charges tie. Levels are counted from the same method's conduction edge in the perfect cell, with its atoms at rest, so a negative one is in the gap and a positive one in the band. A site that has no such form, as one that traps nothing, has no value. Two sites of a cell that give the same values, as where they lead to one form, count once. The methods share their sites, so they can agree on a difference that is only the sites' scatter, and the margin is only about one standard error of a difference. From each method's conduction edge, 29 levels lay on average 0.57 eV higher in r²SCAN than in the RPA with G₀W₀'s edge, and 0.40 higher in HSE06 (19 and 14% of G₀W₀'s gap). DD-PBE0's and HISS's differed from the RPA's by 2 and 5% of it (root mean squares), though their gaps are 17% wider. In a larger sample r²SCAN's offset from the RPA was about 60% greater in Ga₂O₃ than in In-rich films, and HSE06's 35% (from seven and eight levels), so both probably understate a fall in levels with Ga. Shallow forms may ionise in a larger cell, and are commonest in films with little Ga. We found no measured thermodynamic level or formation energy of this defect in an amorphous film, so those and their trends with composition are unchecked. In crystalline ZnO, r²SCAN makes H on an O site a shallow donor, as is observed. Five of hydrogen's harmonic wavenumbers in crystalline ZnO and In₂O₃ were 5.3% from measured ones in r²SCAN (root mean square, with the stretches' anharmonicity taken out), which just misses our bar of 5%. This defect's two were 8% low and 5% high. HSE06's gap of amorphous InGaZnO₄ is 21% under measured ones, and DD-PBE0's and HISS's are 8 to 9% over."], "members": [{"member": "In:Ga:Zn = 1:0:0, cooled at 30 K/ps", "note": "Over 15 of 21 sites, with a standard error of about 0.05. It leaves out the 4 at which r²SCAN traps nothing, and so is probably too deep for the film as a whole. At 13 of those 15 sites it rests on a form that is shallow in r²SCAN, with a filled level over the conduction edge or within 0.3 eV of it, and half or more of such forms ionised in a larger cell.", "r²SCAN": 1.36, "HSE06": 1.23, "DD-PBE0": 0.96, "HISS": 0.95, "HSE06, relaxed": 1.18}, {"member": "In:Ga:Zn = 3:1:0, cooled at 10 K/ps", "note": "Over 20 of 24 sites, with a standard error of about 0.08. At 2 of the film's sites the form at charge −1 lies over 1 eV above another trap that its search found, and such sites raise the mean. At 15 of those 20 sites it rests on a form that is shallow in r²SCAN, with a filled level over the conduction edge or within 0.3 eV of it, and half or more of such forms ionised in a larger cell.", "r²SCAN": 1.22, "HSE06": 1.07, "DD-PBE0": 0.75, "HISS": 0.78, "HSE06, relaxed": 1.02}, {"member": "In:Ga:Zn = 2:1:0, cooled at 10 K/ps", "note": "Over 23 of 24 sites, with a standard error of about 0.07. At 1 of the film's sites the form at charge −1 lies over 1 eV above another trap that its search found, and such sites raise the mean. At 13 of those 23 sites it rests on a form that is shallow in r²SCAN, with a filled level over the conduction edge or within 0.3 eV of it, and half or more of such forms ionised in a larger cell.", "r²SCAN": 1.19, "HSE06": 1.02, "DD-PBE0": 0.69, "HISS": 0.72, "HSE06, relaxed": 0.97}, {"member": "In:Ga:Zn = 1:1:0, cooled at 10 K/ps", "note": "Over 23 of 24 sites, with a standard error of about 0.05. At 9 of those 23 sites it rests on a form that is shallow in r²SCAN, with a filled level over the conduction edge or within 0.3 eV of it, and half or more of such forms ionised in a larger cell.", "r²SCAN": 0.84, "HSE06": 0.66, "DD-PBE0": 0.28, "HISS": 0.38, "HSE06, relaxed": 0.62}, {"member": "In:Ga:Zn = 1:2:0, cooled at 10 K/ps", "note": "Over 21 of 24 sites, with a standard error of about 0.05. At 1 of the film's sites the form at charge −1 lies over 1 eV above another trap that its search found, and such sites raise the mean. At 3 of those 21 sites it rests on a form that is shallow in r²SCAN, with a filled level over the conduction edge or within 0.3 eV of it, and half or more of such forms ionised in a larger cell.", "r²SCAN": 0.66, "HSE06": 0.45, "DD-PBE0": 0.03, "HISS": 0.14, "HSE06, relaxed": 0.41}, {"member": "In:Ga:Zn = 1:5:0, cooled at 10 K/ps", "note": "Over 22 of 24 sites, with a standard error of about 0.05. At 1 of the film's sites the form at charge −1 lies over 1 eV above another trap that its search found, and such sites raise the mean.", "r²SCAN": 0.53, "HSE06": 0.3, "DD-PBE0": -0.18, "HISS": -0.02, "HSE06, relaxed": 0.27}, {"member": "In:Ga:Zn = 0:1:0, cooled at 10 K/ps", "note": "Over 24 of 24 sites, with a standard error of about 0.06.", "r²SCAN": 0.25, "HSE06": 0.0, "DD-PBE0": -0.53, "HISS": -0.37, "HSE06, relaxed": -0.03}], "agreement": {"margin": 0.12, "all methods": {"on_each_member's_sign": {"agree": 4, "disagree": 2, "too_close_to_tell": 1}, "on_each_pair's_order": {"agree": 20, "disagree": 0, "too_close_to_tell": 1}}, "HSE06 against r²SCAN": {"on_each_member's_sign": {"agree": 6, "disagree": 0, "too_close_to_tell": 1}, "on_each_pair's_order": {"agree": 20, "disagree": 0, "too_close_to_tell": 1}, "mean_difference": -0.189, "mean_absolute_difference_as_percent_of_the_mean_size": 21.8, "mean_absolute_difference_in_changes_between_members_as_percent_of_their_mean_size": 10.7}, "DD-PBE0 against r²SCAN": {"on_each_member's_sign": {"agree": 4, "disagree": 2, "too_close_to_tell": 1}, "on_each_pair's_order": {"agree": 20, "disagree": 0, "too_close_to_tell": 1}, "mean_difference": -0.579, "mean_absolute_difference_as_percent_of_the_mean_size": 66.9, "mean_absolute_difference_in_changes_between_members_as_percent_of_their_mean_size": 33.4}, "HISS against r²SCAN": {"on_each_member's_sign": {"agree": 5, "disagree": 1, "too_close_to_tell": 1}, "on_each_pair's_order": {"agree": 20, "disagree": 0, "too_close_to_tell": 1}, "mean_difference": -0.496, "mean_absolute_difference_as_percent_of_the_mean_size": 57.4, "mean_absolute_difference_in_changes_between_members_as_percent_of_their_mean_size": 17.4}, "HSE06, relaxed against r²SCAN": {"on_each_member's_sign": {"agree": 6, "disagree": 0, "too_close_to_tell": 1}, "on_each_pair's_order": {"agree": 20, "disagree": 0, "too_close_to_tell": 1}, "mean_difference": -0.23, "mean_absolute_difference_as_percent_of_the_mean_size": 26.6, "mean_absolute_difference_in_changes_between_members_as_percent_of_their_mean_size": 8.6}}}, {"quantity": "the mean over sites of the level (+1/−1) from the conduction edge once each charge has made the most downhill of its lowest few hops, if any, in eV", "methods_and_checks": ["Plane-wave PAW DFT, in periodic amorphous cells of about 72 metal atoms that a learned potential quenched and r²SCAN relaxed. r²SCAN found the structures, and the hybrids are single points there. DD-PBE0 has 1/ε∞ of exact exchange, and HISS is a double range-separated hybrid. \"HSE06, relaxed\" is no single point, but has each structure converged again in HSE06. At each charge DFT relaxed starting structures about the site, and for a full shell that stayed there a learned potential proposed more. The lowest form at the site was taken, which needn't be the lowest in the cell. Where hops were searched, it then settled, step by step, into any lower minimum that it reaches with its electrons kept, either over less than 0.2 eV or, if that minimum is no hop away, by a way no higher than its lowest hop. Values are for the settled form unless they say otherwise. Only forms with the H on metal were searched, and a hydroxyl beside trapped electrons may lie lower. Further electrons count as the defect's if a metal within 4.2 Å of the H has a good share of them, so their trap may be a new bond beside it. Some starts at −1 moved metals or an O by 1 to 3 Å to make room for one, and how fast such a form arises is unknown. The learned potential followed up only the first round of those starts, and only where that gave a new or lower form. A formation energy has the Fermi level at the conduction edge, counts O from ½O₂ and H from ½H₂ at rest, and has Kumagai and Oba's correction for a charge's images. A level (q/q′) is the Fermi level at which those charges tie. Levels are counted from the same method's conduction edge in the perfect cell, with its atoms at rest, so a negative one is in the gap and a positive one in the band. A site that has no such form, as one that traps nothing, has no value. Two sites of a cell that give the same values, as where they lead to one form, count once. The methods share their sites, so they can agree on a difference that is only the sites' scatter, and the margin is only about one standard error of a difference. From each method's conduction edge, 29 levels lay on average 0.57 eV higher in r²SCAN than in the RPA with G₀W₀'s edge, and 0.40 higher in HSE06 (19 and 14% of G₀W₀'s gap). DD-PBE0's and HISS's differed from the RPA's by 2 and 5% of it (root mean squares), though their gaps are 17% wider. In a larger sample r²SCAN's offset from the RPA was about 60% greater in Ga₂O₃ than in In-rich films, and HSE06's 35% (from seven and eight levels), so both probably understate a fall in levels with Ga. Shallow forms may ionise in a larger cell, and are commonest in films with little Ga. We found no measured thermodynamic level or formation energy of this defect in an amorphous film, so those and their trends with composition are unchecked. In crystalline ZnO, r²SCAN makes H on an O site a shallow donor, as is observed. Five of hydrogen's harmonic wavenumbers in crystalline ZnO and In₂O₃ were 5.3% from measured ones in r²SCAN (root mean square, with the stretches' anharmonicity taken out), which just misses our bar of 5%. This defect's two were 8% low and 5% high. HSE06's gap of amorphous InGaZnO₄ is 21% under measured ones, and DD-PBE0's and HISS's are 8 to 9% over."], "members": [{"member": "In:Ga:Zn = 1:0:0, cooled at 30 K/ps", "note": "Over 15 of 21 sites, with a standard error of about 0.05. It leaves out the 4 at which r²SCAN traps nothing, and so is probably too deep for the film as a whole. At 13 of those 15 sites it rests on a form that is shallow in r²SCAN, with a filled level over the conduction edge or within 0.3 eV of it, and half or more of such forms ionised in a larger cell.", "r²SCAN": 1.47, "HSE06": 1.36, "DD-PBE0": 1.09, "HISS": 1.02, "HSE06, relaxed": 1.31}, {"member": "In:Ga:Zn = 3:1:0, cooled at 10 K/ps", "note": "Over 20 of 24 sites, with a standard error of about 0.08. At 2 of the film's sites the form at charge −1 lies over 1 eV above another trap that its search found, and such sites raise the mean. At 15 of those 20 sites it rests on a form that is shallow in r²SCAN, with a filled level over the conduction edge or within 0.3 eV of it, and half or more of such forms ionised in a larger cell.", "r²SCAN": 1.39, "HSE06": 1.27, "DD-PBE0": 0.95, "HISS": 0.94, "HSE06, relaxed": 1.22}, {"member": "In:Ga:Zn = 2:1:0, cooled at 10 K/ps", "note": "Over 23 of 24 sites, with a standard error of about 0.07. At 1 of the film's sites the form at charge −1 lies over 1 eV above another trap that its search found, and such sites raise the mean. At 13 of those 23 sites it rests on a form that is shallow in r²SCAN, with a filled level over the conduction edge or within 0.3 eV of it, and half or more of such forms ionised in a larger cell.", "r²SCAN": 1.28, "HSE06": 1.13, "DD-PBE0": 0.8, "HISS": 0.79, "HSE06, relaxed": 1.08}, {"member": "In:Ga:Zn = 1:1:0, cooled at 10 K/ps", "note": "Over 23 of 24 sites, with a standard error of about 0.05. At 9 of those 23 sites it rests on a form that is shallow in r²SCAN, with a filled level over the conduction edge or within 0.3 eV of it, and half or more of such forms ionised in a larger cell.", "r²SCAN": 0.94, "HSE06": 0.79, "DD-PBE0": 0.4, "HISS": 0.47, "HSE06, relaxed": 0.74}, {"member": "In:Ga:Zn = 1:2:0, cooled at 10 K/ps", "note": "Over 22 of 24 sites, with a standard error of about 0.05. At 1 of the film's sites the form at charge −1 lies over 1 eV above another trap that its search found, and such sites raise the mean. At 3 of those 22 sites it rests on a form that is shallow in r²SCAN, with a filled level over the conduction edge or within 0.3 eV of it, and half or more of such forms ionised in a larger cell.", "r²SCAN": 0.75, "HSE06": 0.56, "DD-PBE0": 0.13, "HISS": 0.23, "HSE06, relaxed": 0.52}, {"member": "In:Ga:Zn = 1:5:0, cooled at 10 K/ps", "note": "Over 22 of 24 sites, with a standard error of about 0.06. At 1 of the film's sites the form at charge −1 lies over 1 eV above another trap that its search found, and such sites raise the mean.", "r²SCAN": 0.62, "HSE06": 0.4, "DD-PBE0": -0.08, "HISS": 0.06, "HSE06, relaxed": 0.38}, {"member": "In:Ga:Zn = 0:1:0, cooled at 10 K/ps", "note": "Over 24 of 24 sites, with a standard error of about 0.06.", "r²SCAN": 0.3, "HSE06": 0.06, "DD-PBE0": -0.47, "HISS": -0.31, "HSE06, relaxed": 0.03}], "agreement": {"margin": 0.11, "all methods": {"on_each_member's_sign": {"agree": 5, "disagree": 1, "too_close_to_tell": 1}, "on_each_pair's_order": {"agree": 19, "disagree": 0, "too_close_to_tell": 2}}, "HSE06 against r²SCAN": {"on_each_member's_sign": {"agree": 6, "disagree": 0, "too_close_to_tell": 1}, "on_each_pair's_order": {"agree": 19, "disagree": 0, "too_close_to_tell": 2}, "mean_difference": -0.169, "mean_absolute_difference_as_percent_of_the_mean_size": 17.5, "mean_absolute_difference_in_changes_between_members_as_percent_of_their_mean_size": 11.3}, "DD-PBE0 against r²SCAN": {"on_each_member's_sign": {"agree": 5, "disagree": 1, "too_close_to_tell": 1}, "on_each_pair's_order": {"agree": 19, "disagree": 0, "too_close_to_tell": 2}, "mean_difference": -0.561, "mean_absolute_difference_as_percent_of_the_mean_size": 58.2, "mean_absolute_difference_in_changes_between_members_as_percent_of_their_mean_size": 32.8}, "HISS against r²SCAN": {"on_each_member's_sign": {"agree": 5, "disagree": 1, "too_close_to_tell": 1}, "on_each_pair's_order": {"agree": 19, "disagree": 0, "too_close_to_tell": 2}, "mean_difference": -0.507, "mean_absolute_difference_as_percent_of_the_mean_size": 52.6, "mean_absolute_difference_in_changes_between_members_as_percent_of_their_mean_size": 13.4}, "HSE06, relaxed against r²SCAN": {"on_each_member's_sign": {"agree": 6, "disagree": 0, "too_close_to_tell": 1}, "on_each_pair's_order": {"agree": 19, "disagree": 0, "too_close_to_tell": 2}, "mean_difference": -0.21, "mean_absolute_difference_as_percent_of_the_mean_size": 21.8, "mean_absolute_difference_in_changes_between_members_as_percent_of_their_mean_size": 9.0}}}, {"quantity": "the mean over sites of the formation energy at charge +1, in eV", "methods_and_checks": ["Plane-wave PAW DFT, in periodic amorphous cells of about 72 metal atoms that a learned potential quenched and r²SCAN relaxed. r²SCAN found the structures, and the hybrids are single points there. DD-PBE0 has 1/ε∞ of exact exchange, and HISS is a double range-separated hybrid. \"HSE06, relaxed\" is no single point, but has each structure converged again in HSE06. At each charge DFT relaxed starting structures about the site, and for a full shell that stayed there a learned potential proposed more. The lowest form at the site was taken, which needn't be the lowest in the cell. Where hops were searched, it then settled, step by step, into any lower minimum that it reaches with its electrons kept, either over less than 0.2 eV or, if that minimum is no hop away, by a way no higher than its lowest hop. Values are for the settled form unless they say otherwise. Only forms with the H on metal were searched, and a hydroxyl beside trapped electrons may lie lower. Further electrons count as the defect's if a metal within 4.2 Å of the H has a good share of them, so their trap may be a new bond beside it. Some starts at −1 moved metals or an O by 1 to 3 Å to make room for one, and how fast such a form arises is unknown. The learned potential followed up only the first round of those starts, and only where that gave a new or lower form. A formation energy has the Fermi level at the conduction edge, counts O from ½O₂ and H from ½H₂ at rest, and has Kumagai and Oba's correction for a charge's images. A level (q/q′) is the Fermi level at which those charges tie. Levels are counted from the same method's conduction edge in the perfect cell, with its atoms at rest, so a negative one is in the gap and a positive one in the band. A site that has no such form, as one that traps nothing, has no value. Two sites of a cell that give the same values, as where they lead to one form, count once. The methods share their sites, so they can agree on a difference that is only the sites' scatter, and the margin is only about one standard error of a difference. From each method's conduction edge, 29 levels lay on average 0.57 eV higher in r²SCAN than in the RPA with G₀W₀'s edge, and 0.40 higher in HSE06 (19 and 14% of G₀W₀'s gap). DD-PBE0's and HISS's differed from the RPA's by 2 and 5% of it (root mean squares), though their gaps are 17% wider. In a larger sample r²SCAN's offset from the RPA was about 60% greater in Ga₂O₃ than in In-rich films, and HSE06's 35% (from seven and eight levels), so both probably understate a fall in levels with Ga. Shallow forms may ionise in a larger cell, and are commonest in films with little Ga. We found no measured thermodynamic level or formation energy of this defect in an amorphous film, so those and their trends with composition are unchecked. In crystalline ZnO, r²SCAN makes H on an O site a shallow donor, as is observed. Five of hydrogen's harmonic wavenumbers in crystalline ZnO and In₂O₃ were 5.3% from measured ones in r²SCAN (root mean square, with the stretches' anharmonicity taken out), which just misses our bar of 5%. This defect's two were 8% low and 5% high. HSE06's gap of amorphous InGaZnO₄ is 21% under measured ones, and DD-PBE0's and HISS's are 8 to 9% over."], "members": [{"member": "In:Ga:Zn = 1:0:0, cooled at 30 K/ps", "note": "Over 21 of 21 sites, with a standard error of about 0.07.", "r²SCAN": 2.47, "HSE06": 2.39, "DD-PBE0": 2.67, "HISS": 3.0, "HSE06, relaxed": 2.43}, {"member": "In:Ga:Zn = 3:1:0, cooled at 10 K/ps", "note": "Over 22 of 24 sites, with a standard error of about 0.08.", "r²SCAN": 2.94, "HSE06": 2.9, "DD-PBE0": 3.23, "HISS": 3.53, "HSE06, relaxed": 2.93}, {"member": "In:Ga:Zn = 2:1:0, cooled at 10 K/ps", "note": "Over 23 of 24 sites, with a standard error of about 0.08.", "r²SCAN": 2.9, "HSE06": 2.86, "DD-PBE0": 3.21, "HISS": 3.48, "HSE06, relaxed": 2.92}, {"member": "In:Ga:Zn = 1:1:0, cooled at 10 K/ps", "note": "Over 23 of 24 sites, with a standard error of about 0.08.", "r²SCAN": 3.22, "HSE06": 3.25, "DD-PBE0": 3.67, "HISS": 3.88, "HSE06, relaxed": 3.28}, {"member": "In:Ga:Zn = 1:2:0, cooled at 10 K/ps", "note": "Over 23 of 24 sites, with a standard error of about 0.08.", "r²SCAN": 3.35, "HSE06": 3.39, "DD-PBE0": 3.85, "HISS": 3.99, "HSE06, relaxed": 3.41}, {"member": "In:Ga:Zn = 1:5:0, cooled at 10 K/ps", "note": "Over 22 of 24 sites, with a standard error of about 0.08.", "r²SCAN": 3.72, "HSE06": 3.8, "DD-PBE0": 4.34, "HISS": 4.42, "HSE06, relaxed": 3.83}, {"member": "In:Ga:Zn = 0:1:0, cooled at 10 K/ps", "note": "Over 24 of 24 sites, with a standard error of about 0.08.", "r²SCAN": 4.13, "HSE06": 4.25, "DD-PBE0": 4.85, "HISS": 4.92, "HSE06, relaxed": 4.28}], "agreement": {"margin": 0.12, "all methods": {"on_each_member's_sign": {"agree": 7, "disagree": 0}, "on_each_pair's_order": {"agree": 19, "disagree": 0, "too_close_to_tell": 2}}, "HSE06 against r²SCAN": {"on_each_member's_sign": {"agree": 7, "disagree": 0}, "on_each_pair's_order": {"agree": 20, "disagree": 0, "too_close_to_tell": 1}, "mean_difference": 0.0157, "mean_absolute_difference_as_percent_of_the_mean_size": 1.9, "mean_absolute_difference_in_changes_between_members_as_percent_of_their_mean_size": 13.1}, "DD-PBE0 against r²SCAN": {"on_each_member's_sign": {"agree": 7, "disagree": 0}, "on_each_pair's_order": {"agree": 20, "disagree": 0, "too_close_to_tell": 1}, "mean_difference": 0.441, "mean_absolute_difference_as_percent_of_the_mean_size": 13.6, "mean_absolute_difference_in_changes_between_members_as_percent_of_their_mean_size": 34.3}, "HISS against r²SCAN": {"on_each_member's_sign": {"agree": 7, "disagree": 0}, "on_each_pair's_order": {"agree": 19, "disagree": 0, "too_close_to_tell": 2}, "mean_difference": 0.641, "mean_absolute_difference_as_percent_of_the_mean_size": 19.8, "mean_absolute_difference_in_changes_between_members_as_percent_of_their_mean_size": 15.5}, "HSE06, relaxed against r²SCAN": {"on_each_member's_sign": {"agree": 7, "disagree": 0}, "on_each_pair's_order": {"agree": 20, "disagree": 0, "too_close_to_tell": 1}, "mean_difference": 0.05, "mean_absolute_difference_as_percent_of_the_mean_size": 2.0, "mean_absolute_difference_in_changes_between_members_as_percent_of_their_mean_size": 12.1}}}, {"quantity": "the mean over sites of the formation energy at charge −1, in eV", "methods_and_checks": ["Plane-wave PAW DFT, in periodic amorphous cells of about 72 metal atoms that a learned potential quenched and r²SCAN relaxed. r²SCAN found the structures, and the hybrids are single points there. DD-PBE0 has 1/ε∞ of exact exchange, and HISS is a double range-separated hybrid. \"HSE06, relaxed\" is no single point, but has each structure converged again in HSE06. At each charge DFT relaxed starting structures about the site, and for a full shell that stayed there a learned potential proposed more. The lowest form at the site was taken, which needn't be the lowest in the cell. Where hops were searched, it then settled, step by step, into any lower minimum that it reaches with its electrons kept, either over less than 0.2 eV or, if that minimum is no hop away, by a way no higher than its lowest hop. Values are for the settled form unless they say otherwise. Only forms with the H on metal were searched, and a hydroxyl beside trapped electrons may lie lower. Further electrons count as the defect's if a metal within 4.2 Å of the H has a good share of them, so their trap may be a new bond beside it. Some starts at −1 moved metals or an O by 1 to 3 Å to make room for one, and how fast such a form arises is unknown. The learned potential followed up only the first round of those starts, and only where that gave a new or lower form. A formation energy has the Fermi level at the conduction edge, counts O from ½O₂ and H from ½H₂ at rest, and has Kumagai and Oba's correction for a charge's images. A level (q/q′) is the Fermi level at which those charges tie. Levels are counted from the same method's conduction edge in the perfect cell, with its atoms at rest, so a negative one is in the gap and a positive one in the band. A site that has no such form, as one that traps nothing, has no value. Two sites of a cell that give the same values, as where they lead to one form, count once. The methods share their sites, so they can agree on a difference that is only the sites' scatter, and the margin is only about one standard error of a difference. From each method's conduction edge, 29 levels lay on average 0.57 eV higher in r²SCAN than in the RPA with G₀W₀'s edge, and 0.40 higher in HSE06 (19 and 14% of G₀W₀'s gap). DD-PBE0's and HISS's differed from the RPA's by 2 and 5% of it (root mean squares), though their gaps are 17% wider. In a larger sample r²SCAN's offset from the RPA was about 60% greater in Ga₂O₃ than in In-rich films, and HSE06's 35% (from seven and eight levels), so both probably understate a fall in levels with Ga. Shallow forms may ionise in a larger cell, and are commonest in films with little Ga. We found no measured thermodynamic level or formation energy of this defect in an amorphous film, so those and their trends with composition are unchecked. In crystalline ZnO, r²SCAN makes H on an O site a shallow donor, as is observed. Five of hydrogen's harmonic wavenumbers in crystalline ZnO and In₂O₃ were 5.3% from measured ones in r²SCAN (root mean square, with the stretches' anharmonicity taken out), which just misses our bar of 5%. This defect's two were 8% low and 5% high. HSE06's gap of amorphous InGaZnO₄ is 21% under measured ones, and DD-PBE0's and HISS's are 8 to 9% over."], "members": [{"member": "In:Ga:Zn = 1:0:0, cooled at 30 K/ps", "note": "Over 15 of 21 sites, with a standard error of about 0.12. At 13 of those 15 sites it rests on a form that is shallow in r²SCAN, with a filled level over the conduction edge or within 0.3 eV of it, and half or more of such forms ionised in a larger cell.", "r²SCAN": 5.15, "HSE06": 4.83, "DD-PBE0": 4.56, "HISS": 4.89, "HSE06, relaxed": 4.76}, {"member": "In:Ga:Zn = 3:1:0, cooled at 10 K/ps", "note": "Over 21 of 24 sites, with a standard error of about 0.14. At 2 of the film's sites the form at charge −1 lies over 1 eV above another trap that its search found, and such sites raise the mean. At 16 of those 21 sites it rests on a form that is shallow in r²SCAN, with a filled level over the conduction edge or within 0.3 eV of it, and half or more of such forms ionised in a larger cell.", "r²SCAN": 5.38, "HSE06": 5.02, "DD-PBE0": 4.72, "HISS": 5.06, "HSE06, relaxed": 4.96}, {"member": "In:Ga:Zn = 2:1:0, cooled at 10 K/ps", "note": "Over 23 of 24 sites, with a standard error of about 0.12. At 1 of the film's sites the form at charge −1 lies over 1 eV above another trap that its search found, and such sites raise the mean. At 13 of those 23 sites it rests on a form that is shallow in r²SCAN, with a filled level over the conduction edge or within 0.3 eV of it, and half or more of such forms ionised in a larger cell.", "r²SCAN": 5.28, "HSE06": 4.91, "DD-PBE0": 4.59, "HISS": 4.92, "HSE06, relaxed": 4.86}, {"member": "In:Ga:Zn = 1:1:0, cooled at 10 K/ps", "note": "Over 24 of 24 sites, with a standard error of about 0.08. At 10 of those 24 sites it rests on a form that is shallow in r²SCAN, with a filled level over the conduction edge or within 0.3 eV of it, and half or more of such forms ionised in a larger cell.", "r²SCAN": 4.91, "HSE06": 4.59, "DD-PBE0": 4.24, "HISS": 4.66, "HSE06, relaxed": 4.53}, {"member": "In:Ga:Zn = 1:2:0, cooled at 10 K/ps", "note": "Over 22 of 24 sites, with a standard error of about 0.09. At 1 of the film's sites the form at charge −1 lies over 1 eV above another trap that its search found, and such sites raise the mean. At 3 of those 22 sites it rests on a form that is shallow in r²SCAN, with a filled level over the conduction edge or within 0.3 eV of it, and half or more of such forms ionised in a larger cell.", "r²SCAN": 4.65, "HSE06": 4.27, "DD-PBE0": 3.89, "HISS": 4.27, "HSE06, relaxed": 4.23}, {"member": "In:Ga:Zn = 1:5:0, cooled at 10 K/ps", "note": "Over 24 of 24 sites, with a standard error of about 0.07. At 1 of the film's sites the form at charge −1 lies over 1 eV above another trap that its search found, and such sites raise the mean.", "r²SCAN": 4.8, "HSE06": 4.43, "DD-PBE0": 4.01, "HISS": 4.41, "HSE06, relaxed": 4.39}, {"member": "In:Ga:Zn = 0:1:0, cooled at 10 K/ps", "note": "Over 24 of 24 sites, with a standard error of about 0.09.", "r²SCAN": 4.63, "HSE06": 4.24, "DD-PBE0": 3.8, "HISS": 4.19, "HSE06, relaxed": 4.21}], "agreement": {"margin": 0.2, "all methods": {"on_each_member's_sign": {"agree": 7, "disagree": 0}, "on_each_pair's_order": {"agree": 14, "disagree": 0, "too_close_to_tell": 7}}, "HSE06 against r²SCAN": {"on_each_member's_sign": {"agree": 7, "disagree": 0}, "on_each_pair's_order": {"agree": 14, "disagree": 0, "too_close_to_tell": 7}, "mean_difference": -0.359, "mean_absolute_difference_as_percent_of_the_mean_size": 7.2, "mean_absolute_difference_in_changes_between_members_as_percent_of_their_mean_size": 8.8}, "DD-PBE0 against r²SCAN": {"on_each_member's_sign": {"agree": 7, "disagree": 0}, "on_each_pair's_order": {"agree": 14, "disagree": 0, "too_close_to_tell": 7}, "mean_difference": -0.713, "mean_absolute_difference_as_percent_of_the_mean_size": 14.3, "mean_absolute_difference_in_changes_between_members_as_percent_of_their_mean_size": 27.7}, "HISS against r²SCAN": {"on_each_member's_sign": {"agree": 7, "disagree": 0}, "on_each_pair's_order": {"agree": 14, "disagree": 0, "too_close_to_tell": 7}, "mean_difference": -0.343, "mean_absolute_difference_as_percent_of_the_mean_size": 6.9, "mean_absolute_difference_in_changes_between_members_as_percent_of_their_mean_size": 23.1}, "HSE06, relaxed against r²SCAN": {"on_each_member's_sign": {"agree": 7, "disagree": 0}, "on_each_pair's_order": {"agree": 14, "disagree": 0, "too_close_to_tell": 7}, "mean_difference": -0.409, "mean_absolute_difference_as_percent_of_the_mean_size": 8.2, "mean_absolute_difference_in_changes_between_members_as_percent_of_their_mean_size": 4.9}}}, {"quantity": "the mean over sites of the trapped electrons' Kohn–Sham level, where it's the highest filled one, at charge −1, from the conduction edge, in eV", "methods_and_checks": ["Plane-wave PAW DFT, in periodic amorphous cells of about 72 metal atoms that a learned potential quenched and r²SCAN relaxed. r²SCAN found the structures, and the hybrids are single points there. DD-PBE0 has 1/ε∞ of exact exchange, and HISS is a double range-separated hybrid. \"HSE06, relaxed\" is no single point, but has each structure converged again in HSE06. At each charge DFT relaxed starting structures about the site, and for a full shell that stayed there a learned potential proposed more. The lowest form at the site was taken, which needn't be the lowest in the cell. Where hops were searched, it then settled, step by step, into any lower minimum that it reaches with its electrons kept, either over less than 0.2 eV or, if that minimum is no hop away, by a way no higher than its lowest hop. Values are for the settled form unless they say otherwise. Only forms with the H on metal were searched, and a hydroxyl beside trapped electrons may lie lower. Further electrons count as the defect's if a metal within 4.2 Å of the H has a good share of them, so their trap may be a new bond beside it. Some starts at −1 moved metals or an O by 1 to 3 Å to make room for one, and how fast such a form arises is unknown. The learned potential followed up only the first round of those starts, and only where that gave a new or lower form. A formation energy has the Fermi level at the conduction edge, counts O from ½O₂ and H from ½H₂ at rest, and has Kumagai and Oba's correction for a charge's images. A level (q/q′) is the Fermi level at which those charges tie. Levels are counted from the same method's conduction edge in the perfect cell, with its atoms at rest, so a negative one is in the gap and a positive one in the band. A site that has no such form, as one that traps nothing, has no value. Two sites of a cell that give the same values, as where they lead to one form, count once. The methods share their sites, so they can agree on a difference that is only the sites' scatter, and the margin is only about one standard error of a difference. From each method's conduction edge, 29 levels lay on average 0.57 eV higher in r²SCAN than in the RPA with G₀W₀'s edge, and 0.40 higher in HSE06 (19 and 14% of G₀W₀'s gap). DD-PBE0's and HISS's differed from the RPA's by 2 and 5% of it (root mean squares), though their gaps are 17% wider. In a larger sample r²SCAN's offset from the RPA was about 60% greater in Ga₂O₃ than in In-rich films, and HSE06's 35% (from seven and eight levels), so both probably understate a fall in levels with Ga. Shallow forms may ionise in a larger cell, and are commonest in films with little Ga. We found no measured thermodynamic level or formation energy of this defect in an amorphous film, so those and their trends with composition are unchecked. In crystalline ZnO, r²SCAN makes H on an O site a shallow donor, as is observed. Five of hydrogen's harmonic wavenumbers in crystalline ZnO and In₂O₃ were 5.3% from measured ones in r²SCAN (root mean square, with the stretches' anharmonicity taken out), which just misses our bar of 5%. This defect's two were 8% low and 5% high. HSE06's gap of amorphous InGaZnO₄ is 21% under measured ones, and DD-PBE0's and HISS's are 8 to 9% over."], "members": [{"member": "In:Ga:Zn = 1:0:0, cooled at 30 K/ps", "note": "Over 15 of 21 sites, with a standard error of about 0.10. It leaves out any site whose level is buried in the valence band in one of these methods, and so may be too shallow. At 13 of those 15 sites it rests on a form that is shallow in r²SCAN, with a filled level over the conduction edge or within 0.3 eV of it, and half or more of such forms ionised in a larger cell.", "r²SCAN": 0.07, "HSE06": -0.36, "DD-PBE0": -0.94, "HISS": -0.78, "HSE06, relaxed": -0.55}, {"member": "In:Ga:Zn = 3:1:0, cooled at 10 K/ps", "note": "Over 21 of 24 sites, with a standard error of about 0.08. It leaves out any site whose level is buried in the valence band in one of these methods, and so may be too shallow. At 16 of those 21 sites it rests on a form that is shallow in r²SCAN, with a filled level over the conduction edge or within 0.3 eV of it, and half or more of such forms ionised in a larger cell.", "r²SCAN": -0.07, "HSE06": -0.56, "DD-PBE0": -1.24, "HISS": -1.04, "HSE06, relaxed": -0.73}, {"member": "In:Ga:Zn = 2:1:0, cooled at 10 K/ps", "note": "Over 23 of 24 sites, with a standard error of about 0.07. It leaves out any site whose level is buried in the valence band in one of these methods, and so may be too shallow. At 13 of those 23 sites it rests on a form that is shallow in r²SCAN, with a filled level over the conduction edge or within 0.3 eV of it, and half or more of such forms ionised in a larger cell.", "r²SCAN": -0.31, "HSE06": -0.86, "DD-PBE0": -1.58, "HISS": -1.4, "HSE06, relaxed": -0.97}, {"member": "In:Ga:Zn = 1:1:0, cooled at 10 K/ps", "note": "Over 24 of 24 sites, with a standard error of about 0.10. It leaves out any site whose level is buried in the valence band in one of these methods, and so may be too shallow. At 10 of those 24 sites it rests on a form that is shallow in r²SCAN, with a filled level over the conduction edge or within 0.3 eV of it, and half or more of such forms ionised in a larger cell.", "r²SCAN": -0.39, "HSE06": -0.96, "DD-PBE0": -1.79, "HISS": -1.49, "HSE06, relaxed": -1.08}, {"member": "In:Ga:Zn = 1:2:0, cooled at 10 K/ps", "note": "Over 22 of 24 sites, with a standard error of about 0.10. It leaves out any site whose level is buried in the valence band in one of these methods, and so may be too shallow. At 3 of those 22 sites it rests on a form that is shallow in r²SCAN, with a filled level over the conduction edge or within 0.3 eV of it, and half or more of such forms ionised in a larger cell.", "r²SCAN": -0.69, "HSE06": -1.33, "DD-PBE0": -2.25, "HISS": -1.91, "HSE06, relaxed": -1.37}, {"member": "In:Ga:Zn = 1:5:0, cooled at 10 K/ps", "note": "Over 24 of 24 sites, with a standard error of about 0.08. It leaves out any site whose level is buried in the valence band in one of these methods, and so may be too shallow.", "r²SCAN": -0.9, "HSE06": -1.6, "DD-PBE0": -2.65, "HISS": -2.22, "HSE06, relaxed": -1.64}, {"member": "In:Ga:Zn = 0:1:0, cooled at 10 K/ps", "note": "Over 23 of 24 sites, with a standard error of about 0.10. It leaves out any site whose level is buried in the valence band in one of these methods, and so may be too shallow.", "r²SCAN": -1.31, "HSE06": -2.07, "DD-PBE0": -3.22, "HISS": -2.77, "HSE06, relaxed": -2.09}], "agreement": {"margin": 0.15, "all methods": {"on_each_member's_sign": {"agree": 5, "disagree": 0, "too_close_to_tell": 2}, "on_each_pair's_order": {"agree": 19, "disagree": 0, "too_close_to_tell": 2}}, "HSE06 against r²SCAN": {"on_each_member's_sign": {"agree": 5, "disagree": 0, "too_close_to_tell": 2}, "on_each_pair's_order": {"agree": 19, "disagree": 0, "too_close_to_tell": 2}, "mean_difference": -0.591, "mean_absolute_difference_as_percent_of_the_mean_size": 110.7, "mean_absolute_difference_in_changes_between_members_as_percent_of_their_mean_size": 24.3}, "DD-PBE0 against r²SCAN": {"on_each_member's_sign": {"agree": 5, "disagree": 0, "too_close_to_tell": 2}, "on_each_pair's_order": {"agree": 19, "disagree": 0, "too_close_to_tell": 2}, "mean_difference": -1.44, "mean_absolute_difference_as_percent_of_the_mean_size": 269.3, "mean_absolute_difference_in_changes_between_members_as_percent_of_their_mean_size": 67.2}, "HISS against r²SCAN": {"on_each_member's_sign": {"agree": 5, "disagree": 0, "too_close_to_tell": 2}, "on_each_pair's_order": {"agree": 19, "disagree": 0, "too_close_to_tell": 2}, "mean_difference": -1.14, "mean_absolute_difference_as_percent_of_the_mean_size": 214.2, "mean_absolute_difference_in_changes_between_members_as_percent_of_their_mean_size": 43.0}, "HSE06, relaxed against r²SCAN": {"on_each_member's_sign": {"agree": 5, "disagree": 0, "too_close_to_tell": 2}, "on_each_pair's_order": {"agree": 19, "disagree": 0, "too_close_to_tell": 2}, "mean_difference": -0.69, "mean_absolute_difference_as_percent_of_the_mean_size": 129.1, "mean_absolute_difference_in_changes_between_members_as_percent_of_their_mean_size": 10.8}}}, {"quantity": "the mean over sites of the energy of filling the same site's vacancy from H₂, from charge 0 to +1, for each H and with electrons at the conduction edge, in eV", "methods_and_checks": ["Plane-wave PAW DFT, in periodic amorphous cells of about 72 metal atoms that a learned potential quenched and r²SCAN relaxed. r²SCAN found the structures, and the hybrids are single points there. DD-PBE0 has 1/ε∞ of exact exchange, and HISS is a double range-separated hybrid. \"HSE06, relaxed\" is no single point, but has each structure converged again in HSE06. At each charge DFT relaxed starting structures about the site, and for a full shell that stayed there a learned potential proposed more. The lowest form at the site was taken, which needn't be the lowest in the cell. Where hops were searched, it then settled, step by step, into any lower minimum that it reaches with its electrons kept, either over less than 0.2 eV or, if that minimum is no hop away, by a way no higher than its lowest hop. Values are for the settled form unless they say otherwise. Only forms with the H on metal were searched, and a hydroxyl beside trapped electrons may lie lower. Further electrons count as the defect's if a metal within 4.2 Å of the H has a good share of them, so their trap may be a new bond beside it. Some starts at −1 moved metals or an O by 1 to 3 Å to make room for one, and how fast such a form arises is unknown. The learned potential followed up only the first round of those starts, and only where that gave a new or lower form. A formation energy has the Fermi level at the conduction edge, counts O from ½O₂ and H from ½H₂ at rest, and has Kumagai and Oba's correction for a charge's images. A level (q/q′) is the Fermi level at which those charges tie. Levels are counted from the same method's conduction edge in the perfect cell, with its atoms at rest, so a negative one is in the gap and a positive one in the band. A site that has no such form, as one that traps nothing, has no value. Two sites of a cell that give the same values, as where they lead to one form, count once. The methods share their sites, so they can agree on a difference that is only the sites' scatter, and the margin is only about one standard error of a difference. From each method's conduction edge, 29 levels lay on average 0.57 eV higher in r²SCAN than in the RPA with G₀W₀'s edge, and 0.40 higher in HSE06 (19 and 14% of G₀W₀'s gap). DD-PBE0's and HISS's differed from the RPA's by 2 and 5% of it (root mean squares), though their gaps are 17% wider. In a larger sample r²SCAN's offset from the RPA was about 60% greater in Ga₂O₃ than in In-rich films, and HSE06's 35% (from seven and eight levels), so both probably understate a fall in levels with Ga. Shallow forms may ionise in a larger cell, and are commonest in films with little Ga. We found no measured thermodynamic level or formation energy of this defect in an amorphous film, so those and their trends with composition are unchecked. In crystalline ZnO, r²SCAN makes H on an O site a shallow donor, as is observed. Five of hydrogen's harmonic wavenumbers in crystalline ZnO and In₂O₃ were 5.3% from measured ones in r²SCAN (root mean square, with the stretches' anharmonicity taken out), which just misses our bar of 5%. This defect's two were 8% low and 5% high. HSE06's gap of amorphous InGaZnO₄ is 21% under measured ones, and DD-PBE0's and HISS's are 8 to 9% over."], "members": [{"member": "In:Ga:Zn = 1:0:0, cooled at 30 K/ps", "note": "Over 15 of 21 sites, with a standard error of about 0.08.", "r²SCAN": -0.89, "HSE06": -0.76, "DD-PBE0": -0.49, "HISS": -0.64}, {"member": "In:Ga:Zn = 3:1:0, cooled at 10 K/ps", "note": "Over 17 of 24 sites, with a standard error of about 0.05.", "r²SCAN": -0.7, "HSE06": -0.52, "DD-PBE0": -0.22, "HISS": -0.37, "HSE06, relaxed": -0.46}, {"member": "In:Ga:Zn = 2:1:0, cooled at 10 K/ps", "note": "Over 17 of 24 sites, with a standard error of about 0.05.", "r²SCAN": -0.83, "HSE06": -0.65, "DD-PBE0": -0.34, "HISS": -0.51, "HSE06, relaxed": -0.6}, {"member": "In:Ga:Zn = 1:1:0, cooled at 10 K/ps", "note": "Over 20 of 24 sites, with a standard error of about 0.10.", "r²SCAN": -0.47, "HSE06": -0.26, "DD-PBE0": 0.09, "HISS": -0.12, "HSE06, relaxed": -0.22}, {"member": "In:Ga:Zn = 1:2:0, cooled at 10 K/ps", "note": "Over 22 of 24 sites, with a standard error of about 0.09.", "r²SCAN": -0.47, "HSE06": -0.22, "DD-PBE0": 0.16, "HISS": -0.05, "HSE06, relaxed": -0.19}, {"member": "In:Ga:Zn = 1:5:0, cooled at 10 K/ps", "note": "Over 21 of 24 sites, with a standard error of about 0.08.", "r²SCAN": -0.3, "HSE06": -0.02, "DD-PBE0": 0.43, "HISS": 0.22, "HSE06, relaxed": 0.01}, {"member": "In:Ga:Zn = 0:1:0, cooled at 10 K/ps", "note": "Over 21 of 24 sites, with a standard error of about 0.08.", "r²SCAN": -0.06, "HSE06": 0.25, "DD-PBE0": 0.74, "HISS": 0.55, "HSE06, relaxed": 0.28}], "agreement": {"margin": 0.13, "all methods": {"on_each_member's_sign": {"agree": 3, "disagree": 2, "too_close_to_tell": 2}, "on_each_pair's_order": {"agree": 18, "disagree": 0, "too_close_to_tell": 3}}, "HSE06 against r²SCAN": {"on_each_member's_sign": {"agree": 5, "disagree": 0, "too_close_to_tell": 2}, "on_each_pair's_order": {"agree": 18, "disagree": 0, "too_close_to_tell": 3}, "mean_difference": 0.22, "mean_absolute_difference_as_percent_of_the_mean_size": 41.4, "mean_absolute_difference_in_changes_between_members_as_percent_of_their_mean_size": 21.4}, "DD-PBE0 against r²SCAN": {"on_each_member's_sign": {"agree": 3, "disagree": 2, "too_close_to_tell": 2}, "on_each_pair's_order": {"agree": 18, "disagree": 0, "too_close_to_tell": 3}, "mean_difference": 0.584, "mean_absolute_difference_as_percent_of_the_mean_size": 109.9, "mean_absolute_difference_in_changes_between_members_as_percent_of_their_mean_size": 48.7}, "HISS against r²SCAN": {"on_each_member's_sign": {"agree": 3, "disagree": 1, "too_close_to_tell": 3}, "on_each_pair's_order": {"agree": 18, "disagree": 0, "too_close_to_tell": 3}, "mean_difference": 0.4, "mean_absolute_difference_as_percent_of_the_mean_size": 75.3, "mean_absolute_difference_in_changes_between_members_as_percent_of_their_mean_size": 41.5}, "HSE06, relaxed against r²SCAN": {"on_each_member's_sign": {"agree": 4, "disagree": 0, "too_close_to_tell": 2}, "on_each_pair's_order": {"agree": 13, "disagree": 0, "too_close_to_tell": 2}, "mean_difference": 0.275, "mean_absolute_difference_as_percent_of_the_mean_size": 58.3, "mean_absolute_difference_in_changes_between_members_as_percent_of_their_mean_size": 15.6}}}, {"quantity": "the mean over sites of the energy of filling the same site's vacancy from H₂, from charge +2 to +1, for each H and with electrons at the conduction edge, in eV", "methods_and_checks": ["Plane-wave PAW DFT, in periodic amorphous cells of about 72 metal atoms that a learned potential quenched and r²SCAN relaxed. r²SCAN found the structures, and the hybrids are single points there. DD-PBE0 has 1/ε∞ of exact exchange, and HISS is a double range-separated hybrid. \"HSE06, relaxed\" is no single point, but has each structure converged again in HSE06. At each charge DFT relaxed starting structures about the site, and for a full shell that stayed there a learned potential proposed more. The lowest form at the site was taken, which needn't be the lowest in the cell. Where hops were searched, it then settled, step by step, into any lower minimum that it reaches with its electrons kept, either over less than 0.2 eV or, if that minimum is no hop away, by a way no higher than its lowest hop. Values are for the settled form unless they say otherwise. Only forms with the H on metal were searched, and a hydroxyl beside trapped electrons may lie lower. Further electrons count as the defect's if a metal within 4.2 Å of the H has a good share of them, so their trap may be a new bond beside it. Some starts at −1 moved metals or an O by 1 to 3 Å to make room for one, and how fast such a form arises is unknown. The learned potential followed up only the first round of those starts, and only where that gave a new or lower form. A formation energy has the Fermi level at the conduction edge, counts O from ½O₂ and H from ½H₂ at rest, and has Kumagai and Oba's correction for a charge's images. A level (q/q′) is the Fermi level at which those charges tie. Levels are counted from the same method's conduction edge in the perfect cell, with its atoms at rest, so a negative one is in the gap and a positive one in the band. A site that has no such form, as one that traps nothing, has no value. Two sites of a cell that give the same values, as where they lead to one form, count once. The methods share their sites, so they can agree on a difference that is only the sites' scatter, and the margin is only about one standard error of a difference. From each method's conduction edge, 29 levels lay on average 0.57 eV higher in r²SCAN than in the RPA with G₀W₀'s edge, and 0.40 higher in HSE06 (19 and 14% of G₀W₀'s gap). DD-PBE0's and HISS's differed from the RPA's by 2 and 5% of it (root mean squares), though their gaps are 17% wider. In a larger sample r²SCAN's offset from the RPA was about 60% greater in Ga₂O₃ than in In-rich films, and HSE06's 35% (from seven and eight levels), so both probably understate a fall in levels with Ga. Shallow forms may ionise in a larger cell, and are commonest in films with little Ga. We found no measured thermodynamic level or formation energy of this defect in an amorphous film, so those and their trends with composition are unchecked. In crystalline ZnO, r²SCAN makes H on an O site a shallow donor, as is observed. Five of hydrogen's harmonic wavenumbers in crystalline ZnO and In₂O₃ were 5.3% from measured ones in r²SCAN (root mean square, with the stretches' anharmonicity taken out), which just misses our bar of 5%. This defect's two were 8% low and 5% high. HSE06's gap of amorphous InGaZnO₄ is 21% under measured ones, and DD-PBE0's and HISS's are 8 to 9% over."], "members": [{"member": "In:Ga:Zn = 1:0:0, cooled at 30 K/ps", "note": "Over 18 of 21 sites, with a standard error of about 0.08.", "r²SCAN": 0.36, "HSE06": 0.25, "DD-PBE0": -0.03, "HISS": -0.21, "HSE06, relaxed": 0.23}, {"member": "In:Ga:Zn = 3:1:0, cooled at 10 K/ps", "note": "Over 19 of 24 sites, with a standard error of about 0.12.", "r²SCAN": 0.12, "HSE06": 0.03, "DD-PBE0": -0.3, "HISS": -0.38, "HSE06, relaxed": 0.0}, {"member": "In:Ga:Zn = 2:1:0, cooled at 10 K/ps", "note": "Over 19 of 24 sites, with a standard error of about 0.12.", "r²SCAN": 0.19, "HSE06": 0.07, "DD-PBE0": -0.28, "HISS": -0.37}, {"member": "In:Ga:Zn = 1:1:0, cooled at 10 K/ps", "note": "Over 20 of 24 sites, with a standard error of about 0.11.", "r²SCAN": -0.13, "HSE06": -0.31, "DD-PBE0": -0.73, "HISS": -0.78, "HSE06, relaxed": -0.34}, {"member": "In:Ga:Zn = 1:2:0, cooled at 10 K/ps", "note": "Over 22 of 24 sites, with a standard error of about 0.13.", "r²SCAN": -0.48, "HSE06": -0.66, "DD-PBE0": -1.13, "HISS": -1.17, "HSE06, relaxed": -0.69}, {"member": "In:Ga:Zn = 1:5:0, cooled at 10 K/ps", "note": "Over 19 of 24 sites, with a standard error of about 0.16.", "r²SCAN": -0.67, "HSE06": -0.86, "DD-PBE0": -1.4, "HISS": -1.36, "HSE06, relaxed": -0.9}, {"member": "In:Ga:Zn = 0:1:0, cooled at 10 K/ps", "note": "Over 20 of 24 sites, with a standard error of about 0.11.", "r²SCAN": -1.06, "HSE06": -1.26, "DD-PBE0": -1.82, "HISS": -1.71, "HSE06, relaxed": -1.29}], "agreement": {"margin": 0.23, "all methods": {"on_each_member's_sign": {"agree": 3, "disagree": 0, "too_close_to_tell": 4}, "on_each_pair's_order": {"agree": 17, "disagree": 0, "too_close_to_tell": 4}}, "HSE06 against r²SCAN": {"on_each_member's_sign": {"agree": 4, "disagree": 0, "too_close_to_tell": 3}, "on_each_pair's_order": {"agree": 17, "disagree": 0, "too_close_to_tell": 4}, "mean_difference": -0.153, "mean_absolute_difference_as_percent_of_the_mean_size": 35.5, "mean_absolute_difference_in_changes_between_members_as_percent_of_their_mean_size": 8.4}, "DD-PBE0 against r²SCAN": {"on_each_member's_sign": {"agree": 3, "disagree": 0, "too_close_to_tell": 4}, "on_each_pair's_order": {"agree": 18, "disagree": 0, "too_close_to_tell": 3}, "mean_difference": -0.574, "mean_absolute_difference_as_percent_of_the_mean_size": 133.6, "mean_absolute_difference_in_changes_between_members_as_percent_of_their_mean_size": 29.0}, "HISS against r²SCAN": {"on_each_member's_sign": {"agree": 3, "disagree": 0, "too_close_to_tell": 4}, "on_each_pair's_order": {"agree": 17, "disagree": 0, "too_close_to_tell": 4}, "mean_difference": -0.616, "mean_absolute_difference_as_percent_of_the_mean_size": 143.2, "mean_absolute_difference_in_changes_between_members_as_percent_of_their_mean_size": 13.8}, "HSE06, relaxed against r²SCAN": {"on_each_member's_sign": {"agree": 3, "disagree": 0, "too_close_to_tell": 3}, "on_each_pair's_order": {"agree": 13, "disagree": 0, "too_close_to_tell": 2}, "mean_difference": -0.188, "mean_absolute_difference_as_percent_of_the_mean_size": 40.1, "mean_absolute_difference_in_changes_between_members_as_percent_of_their_mean_size": 8.7}}}, {"quantity": "the mean over sites of the barrier of the lowest hop found at charge +1 (from H on metal to a hydroxyl), in eV", "methods_and_checks": ["Plane-wave PAW DFT, in periodic amorphous cells of about 72 metal atoms that a learned potential quenched and r²SCAN relaxed. r²SCAN found the structures, and the hybrids are single points there. DD-PBE0 has 1/ε∞ of exact exchange, and HISS is a double range-separated hybrid. \"HSE06, relaxed\" is no single point, but has each structure converged again in HSE06. At each charge DFT relaxed starting structures about the site, and for a full shell that stayed there a learned potential proposed more. The lowest form at the site was taken, which needn't be the lowest in the cell. Where hops were searched, it then settled, step by step, into any lower minimum that it reaches with its electrons kept, either over less than 0.2 eV or, if that minimum is no hop away, by a way no higher than its lowest hop. Values are for the settled form unless they say otherwise. Only forms with the H on metal were searched, and a hydroxyl beside trapped electrons may lie lower. Further electrons count as the defect's if a metal within 4.2 Å of the H has a good share of them, so their trap may be a new bond beside it. Some starts at −1 moved metals or an O by 1 to 3 Å to make room for one, and how fast such a form arises is unknown. The learned potential followed up only the first round of those starts, and only where that gave a new or lower form. A hop moves an O or H by over 1.5 Å to another site, or changes what an H is bonded to. It keeps any trapped electrons at every minimum and saddle on its way, and in r²SCAN has a barrier back of at least 0.15 eV. Its barrier is r²SCAN's highest saddle over the start, with no zero-point energy or correction for images. Where it has several, those within 0.1 eV of that one were tested too, and some lower ones, as where its prefactor is large. Its rate adds the waiting time over any of them that lengthens the wait by a quarter or more in some method. An untested one may still be the slowest. A rate is along that one way, and counts no time in any minimum but the start. A hop's end may fall further. A single hop may be undone, so these aren't the activation energies of diffusion. A hop is a site's lowest of its sort in r²SCAN, even where the defect would sooner ionise. A site has no value where none of that sort was converged, and may have none where its search suggests a lower one, so those that have one needn't be typical. Nor has it one in a method in which the hop is shallow, with a filled level at its start or a counted saddle over the conduction edge or within 0.3 eV of it. Two sites of a cell that give the same values, as where they lead to one form, count once. The methods share their sites, so they can agree on a difference that is only the sites' scatter, and the margin is only about one standard error of a difference. Against the RPA at the same structures, 36 barriers of defects with H were on average 12% lower in r²SCAN, and 7 to 8% in HSE06 and DD-PBE0, while HISS's scattered by 12%. For 24 of bare vacancies, the root mean square difference was 5% in HSE06 and DD-PBE0, 10% in r²SCAN and 14% in HISS. Converged again in cells eight times as large, in r²SCAN at the lower cutoff, 61 barriers moved by 0.10 eV (root mean square; 12% of their mean), and most where the defect rearranges the film widely. Nine more had saddles whose filled level lay over r²SCAN's conduction edge or within 0.3 eV of it, and at least four of those ionised. Even with their electrons kept at the defect, the nine fell by 25% on average (17% in HSE06 at those structures), and two by over 75%. We found no measured barrier or rate that is known to be this defect's, so these values are unchecked. Models of films' anneals and transistors' drift that were built on like calculations have missed their tests against measurements."], "members": [{"member": "In:Ga:Zn = 1:0:0, cooled at 30 K/ps", "note": "Over 13 of 21 sites, with a standard error of about 0.08. In r²SCAN the defect would probably ionise first at 4 of them.", "r²SCAN": 1.19, "HSE06": 1.24, "DD-PBE0": 1.25, "HISS": 1.46, "HSE06, relaxed": 1.24}, {"member": "In:Ga:Zn = 3:1:0, cooled at 10 K/ps", "note": "Over 21 of 24 sites, with a standard error of about 0.08. In r²SCAN the defect would probably ionise first at 4 of them.", "r²SCAN": 1.13, "HSE06": 1.18, "DD-PBE0": 1.19, "HISS": 1.4, "HSE06, relaxed": 1.18}, {"member": "In:Ga:Zn = 2:1:0, cooled at 10 K/ps", "note": "Over 21 of 24 sites, with a standard error of about 0.09. In r²SCAN the defect would probably ionise first at 7 of them.", "r²SCAN": 1.18, "HSE06": 1.23, "DD-PBE0": 1.25, "HISS": 1.44, "HSE06, relaxed": 1.22}, {"member": "In:Ga:Zn = 1:1:0, cooled at 10 K/ps", "note": "Over 21 of 24 sites, with a standard error of about 0.07. In r²SCAN the defect would probably ionise first at 1 of them.", "r²SCAN": 1.15, "HSE06": 1.18, "DD-PBE0": 1.21, "HISS": 1.37, "HSE06, relaxed": 1.18}, {"member": "In:Ga:Zn = 1:2:0, cooled at 10 K/ps", "note": "Over 19 of 24 sites, with a standard error of about 0.06.", "r²SCAN": 1.21, "HSE06": 1.28, "DD-PBE0": 1.33, "HISS": 1.52, "HSE06, relaxed": 1.27}, {"member": "In:Ga:Zn = 1:5:0, cooled at 10 K/ps", "note": "Over 20 of 24 sites, with a standard error of about 0.06.", "r²SCAN": 1.28, "HSE06": 1.35, "DD-PBE0": 1.42, "HISS": 1.6, "HSE06, relaxed": 1.35}, {"member": "In:Ga:Zn = 0:1:0, cooled at 10 K/ps", "note": "Over 24 of 24 sites, with a standard error of about 0.07.", "r²SCAN": 1.36, "HSE06": 1.38, "DD-PBE0": 1.43, "HISS": 1.54, "HSE06, relaxed": 1.38}], "agreement": {"margin": 0.13, "all methods": {"on_each_member's_sign": {"agree": 7, "disagree": 0}, "on_each_pair's_order": {"agree": 3, "disagree": 0, "too_close_to_tell": 18}}, "HSE06 against r²SCAN": {"on_each_member's_sign": {"agree": 7, "disagree": 0}, "on_each_pair's_order": {"agree": 5, "disagree": 0, "too_close_to_tell": 16}, "mean_difference": 0.0486, "mean_absolute_difference_as_percent_of_the_mean_size": 4.0, "mean_absolute_difference_in_changes_between_members_as_percent_of_their_mean_size": null}, "DD-PBE0 against r²SCAN": {"on_each_member's_sign": {"agree": 7, "disagree": 0}, "on_each_pair's_order": {"agree": 5, "disagree": 0, "too_close_to_tell": 16}, "mean_difference": 0.0829, "mean_absolute_difference_as_percent_of_the_mean_size": 6.8, "mean_absolute_difference_in_changes_between_members_as_percent_of_their_mean_size": null}, "HISS against r²SCAN": {"on_each_member's_sign": {"agree": 7, "disagree": 0}, "on_each_pair's_order": {"agree": 3, "disagree": 0, "too_close_to_tell": 18}, "mean_difference": 0.261, "mean_absolute_difference_as_percent_of_the_mean_size": 21.5, "mean_absolute_difference_in_changes_between_members_as_percent_of_their_mean_size": null}, "HSE06, relaxed against r²SCAN": {"on_each_member's_sign": {"agree": 7, "disagree": 0}, "on_each_pair's_order": {"agree": 5, "disagree": 0, "too_close_to_tell": 16}, "mean_difference": 0.0457, "mean_absolute_difference_as_percent_of_the_mean_size": 3.8, "mean_absolute_difference_in_changes_between_members_as_percent_of_their_mean_size": null}}}, {"quantity": "the mean over sites of log10 of the rate per second of the lowest hop found at charge +1 (from H on metal to a hydroxyl), at 400 °C", "methods_and_checks": ["Plane-wave PAW DFT, in periodic amorphous cells of about 72 metal atoms that a learned potential quenched and r²SCAN relaxed. r²SCAN found the structures, and the hybrids are single points there. DD-PBE0 has 1/ε∞ of exact exchange, and HISS is a double range-separated hybrid. \"HSE06, relaxed\" is no single point, but has each structure converged again in HSE06. At each charge DFT relaxed starting structures about the site, and for a full shell that stayed there a learned potential proposed more. The lowest form at the site was taken, which needn't be the lowest in the cell. Where hops were searched, it then settled, step by step, into any lower minimum that it reaches with its electrons kept, either over less than 0.2 eV or, if that minimum is no hop away, by a way no higher than its lowest hop. Values are for the settled form unless they say otherwise. Only forms with the H on metal were searched, and a hydroxyl beside trapped electrons may lie lower. Further electrons count as the defect's if a metal within 4.2 Å of the H has a good share of them, so their trap may be a new bond beside it. Some starts at −1 moved metals or an O by 1 to 3 Å to make room for one, and how fast such a form arises is unknown. The learned potential followed up only the first round of those starts, and only where that gave a new or lower form. A hop moves an O or H by over 1.5 Å to another site, or changes what an H is bonded to. It keeps any trapped electrons at every minimum and saddle on its way, and in r²SCAN has a barrier back of at least 0.15 eV. Its barrier is r²SCAN's highest saddle over the start, with no zero-point energy or correction for images. Where it has several, those within 0.1 eV of that one were tested too, and some lower ones, as where its prefactor is large. Its rate adds the waiting time over any of them that lengthens the wait by a quarter or more in some method. An untested one may still be the slowest. A rate is along that one way, and counts no time in any minimum but the start. A hop's end may fall further. A single hop may be undone, so these aren't the activation energies of diffusion. A hop is a site's lowest of its sort in r²SCAN, even where the defect would sooner ionise. A site has no value where none of that sort was converged, and may have none where its search suggests a lower one, so those that have one needn't be typical. Nor has it one in a method in which the hop is shallow, with a filled level at its start or a counted saddle over the conduction edge or within 0.3 eV of it. Rates are from harmonic transition-state theory with quantum modes and no thermal expansion, times Skodje and Truhlar's tunnelling factor for a parabolic barrier. A prefactor is one saddle's rate divided by exp(−barrier/kT), so it includes the zero-point energy, which the barrier leaves out. Every method's rate has r²SCAN's prefactor, in which any other mode within 15 cm⁻¹ of zero counts as 15. Two sites of a cell that give the same values, as where they lead to one form, count once. The methods share their sites, so they can agree on a difference that is only the sites' scatter, and the margin is only about one standard error of a difference. Against the RPA at the same structures, 36 barriers of defects with H were on average 12% lower in r²SCAN, and 7 to 8% in HSE06 and DD-PBE0, while HISS's scattered by 12%. For 24 of bare vacancies, the root mean square difference was 5% in HSE06 and DD-PBE0, 10% in r²SCAN and 14% in HISS. Converged again in cells eight times as large, in r²SCAN at the lower cutoff, 61 barriers moved by 0.10 eV (root mean square; 12% of their mean), and most where the defect rearranges the film widely. Nine more had saddles whose filled level lay over r²SCAN's conduction edge or within 0.3 eV of it, and at least four of those ionised. Even with their electrons kept at the defect, the nine fell by 25% on average (17% in HSE06 at those structures), and two by over 75%. We found no measured barrier or rate that is known to be this defect's, so these values are unchecked. Models of films' anneals and transistors' drift that were built on like calculations have missed their tests against measurements."], "members": [{"member": "In:Ga:Zn = 1:0:0, cooled at 30 K/ps", "note": "Over 13 of 21 sites, with a standard error of about 0.60. In r²SCAN the defect would probably ionise first at 4 of them.", "r²SCAN": 4.9, "HSE06": 4.5, "DD-PBE0": 4.4, "HISS": 2.8, "HSE06, relaxed": 4.5}, {"member": "In:Ga:Zn = 3:1:0, cooled at 10 K/ps", "note": "Over 21 of 24 sites, with a standard error of about 0.55. In r²SCAN the defect would probably ionise first at 4 of them.", "r²SCAN": 5.3, "HSE06": 5.0, "DD-PBE0": 4.9, "HISS": 3.3, "HSE06, relaxed": 5.0}, {"member": "In:Ga:Zn = 2:1:0, cooled at 10 K/ps", "note": "Over 21 of 24 sites, with a standard error of about 0.62. In r²SCAN the defect would probably ionise first at 7 of them.", "r²SCAN": 5.1, "HSE06": 4.8, "DD-PBE0": 4.6, "HISS": 3.2, "HSE06, relaxed": 4.8}, {"member": "In:Ga:Zn = 1:1:0, cooled at 10 K/ps", "note": "Over 21 of 24 sites, with a standard error of about 0.49. In r²SCAN the defect would probably ionise first at 1 of them.", "r²SCAN": 5.3, "HSE06": 5.1, "DD-PBE0": 4.8, "HISS": 3.6, "HSE06, relaxed": 5.0}, {"member": "In:Ga:Zn = 1:2:0, cooled at 10 K/ps", "note": "Over 19 of 24 sites, with a standard error of about 0.41.", "r²SCAN": 5.1, "HSE06": 4.7, "DD-PBE0": 4.3, "HISS": 2.8, "HSE06, relaxed": 4.7}, {"member": "In:Ga:Zn = 1:5:0, cooled at 10 K/ps", "note": "Over 19 of 24 sites, with a standard error of about 0.38.", "r²SCAN": 4.4, "HSE06": 3.9, "DD-PBE0": 3.3, "HISS": 2.0, "HSE06, relaxed": 3.9}, {"member": "In:Ga:Zn = 0:1:0, cooled at 10 K/ps", "note": "Over 23 of 24 sites, with a standard error of about 0.52.", "r²SCAN": 3.5, "HSE06": 3.3, "DD-PBE0": 2.9, "HISS": 2.2, "HSE06, relaxed": 3.3}], "agreement": {"margin": 0.88, "all methods": {"on_each_member's_sign": {"agree": 7, "disagree": 0}, "on_each_pair's_order": {"agree": 5, "disagree": 0, "too_close_to_tell": 16}}, "HSE06 against r²SCAN": {"on_each_member's_sign": {"agree": 7, "disagree": 0}, "on_each_pair's_order": {"agree": 7, "disagree": 0, "too_close_to_tell": 14}, "mean_difference": -0.329, "mean_absolute_difference_as_percent_of_the_mean_size": 6.8, "mean_absolute_difference_in_changes_between_members_as_percent_of_their_mean_size": null}, "DD-PBE0 against r²SCAN": {"on_each_member's_sign": {"agree": 7, "disagree": 0}, "on_each_pair's_order": {"agree": 7, "disagree": 0, "too_close_to_tell": 14}, "mean_difference": -0.629, "mean_absolute_difference_as_percent_of_the_mean_size": 13.1, "mean_absolute_difference_in_changes_between_members_as_percent_of_their_mean_size": null}, "HISS against r²SCAN": {"on_each_member's_sign": {"agree": 7, "disagree": 0}, "on_each_pair's_order": {"agree": 5, "disagree": 0, "too_close_to_tell": 16}, "mean_difference": -1.96, "mean_absolute_difference_as_percent_of_the_mean_size": 40.8, "mean_absolute_difference_in_changes_between_members_as_percent_of_their_mean_size": null}, "HSE06, relaxed against r²SCAN": {"on_each_member's_sign": {"agree": 7, "disagree": 0}, "on_each_pair's_order": {"agree": 7, "disagree": 0, "too_close_to_tell": 14}, "mean_difference": -0.343, "mean_absolute_difference_as_percent_of_the_mean_size": 7.1, "mean_absolute_difference_in_changes_between_members_as_percent_of_their_mean_size": null}}}, {"quantity": "the mean over sites of the barrier of the lowest hop found at charge +1 (H moves among the metals), in eV", "methods_and_checks": ["Plane-wave PAW DFT, in periodic amorphous cells of about 72 metal atoms that a learned potential quenched and r²SCAN relaxed. r²SCAN found the structures, and the hybrids are single points there. DD-PBE0 has 1/ε∞ of exact exchange, and HISS is a double range-separated hybrid. \"HSE06, relaxed\" is no single point, but has each structure converged again in HSE06. At each charge DFT relaxed starting structures about the site, and for a full shell that stayed there a learned potential proposed more. The lowest form at the site was taken, which needn't be the lowest in the cell. Where hops were searched, it then settled, step by step, into any lower minimum that it reaches with its electrons kept, either over less than 0.2 eV or, if that minimum is no hop away, by a way no higher than its lowest hop. Values are for the settled form unless they say otherwise. Only forms with the H on metal were searched, and a hydroxyl beside trapped electrons may lie lower. Further electrons count as the defect's if a metal within 4.2 Å of the H has a good share of them, so their trap may be a new bond beside it. Some starts at −1 moved metals or an O by 1 to 3 Å to make room for one, and how fast such a form arises is unknown. The learned potential followed up only the first round of those starts, and only where that gave a new or lower form. A hop moves an O or H by over 1.5 Å to another site, or changes what an H is bonded to. It keeps any trapped electrons at every minimum and saddle on its way, and in r²SCAN has a barrier back of at least 0.15 eV. Its barrier is r²SCAN's highest saddle over the start, with no zero-point energy or correction for images. Where it has several, those within 0.1 eV of that one were tested too, and some lower ones, as where its prefactor is large. Its rate adds the waiting time over any of them that lengthens the wait by a quarter or more in some method. An untested one may still be the slowest. A rate is along that one way, and counts no time in any minimum but the start. A hop's end may fall further. A single hop may be undone, so these aren't the activation energies of diffusion. A hop is a site's lowest of its sort in r²SCAN, even where the defect would sooner ionise. A site has no value where none of that sort was converged, and may have none where its search suggests a lower one, so those that have one needn't be typical. Nor has it one in a method in which the hop is shallow, with a filled level at its start or a counted saddle over the conduction edge or within 0.3 eV of it. Two sites of a cell that give the same values, as where they lead to one form, count once. The methods share their sites, so they can agree on a difference that is only the sites' scatter, and the margin is only about one standard error of a difference. Against the RPA at the same structures, 36 barriers of defects with H were on average 12% lower in r²SCAN, and 7 to 8% in HSE06 and DD-PBE0, while HISS's scattered by 12%. For 24 of bare vacancies, the root mean square difference was 5% in HSE06 and DD-PBE0, 10% in r²SCAN and 14% in HISS. Converged again in cells eight times as large, in r²SCAN at the lower cutoff, 61 barriers moved by 0.10 eV (root mean square; 12% of their mean), and most where the defect rearranges the film widely. Nine more had saddles whose filled level lay over r²SCAN's conduction edge or within 0.3 eV of it, and at least four of those ionised. Even with their electrons kept at the defect, the nine fell by 25% on average (17% in HSE06 at those structures), and two by over 75%. We found no measured barrier or rate that is known to be this defect's, so these values are unchecked. Models of films' anneals and transistors' drift that were built on like calculations have missed their tests against measurements."], "members": [{"member": "In:Ga:Zn = 1:0:0, cooled at 30 K/ps", "note": "Over 11 of 21 sites, with a standard error of about 0.15. In r²SCAN the defect would probably ionise first at 6 of them.", "r²SCAN": 1.57, "HSE06": 1.63, "DD-PBE0": 1.62, "HISS": 1.76, "HSE06, relaxed": 1.61}, {"member": "In:Ga:Zn = 3:1:0, cooled at 10 K/ps", "note": "Over 14 of 24 sites, with a standard error of about 0.15. In r²SCAN the defect would probably ionise first at 3 of them.", "r²SCAN": 1.63, "HSE06": 1.59, "DD-PBE0": 1.6, "HISS": 1.64, "HSE06, relaxed": 1.59}, {"member": "In:Ga:Zn = 2:1:0, cooled at 10 K/ps", "note": "Over 18 of 24 sites, with a standard error of about 0.15. In r²SCAN the defect would probably ionise first at 7 of them.", "r²SCAN": 1.72, "HSE06": 1.72, "DD-PBE0": 1.73, "HISS": 1.8, "HSE06, relaxed": 1.72}, {"member": "In:Ga:Zn = 1:1:0, cooled at 10 K/ps", "note": "Over 18 of 24 sites, with a standard error of about 0.18. In r²SCAN the defect would probably ionise first at 1 of them.", "r²SCAN": 1.52, "HSE06": 1.54, "DD-PBE0": 1.56, "HISS": 1.66, "HSE06, relaxed": 1.54}, {"member": "In:Ga:Zn = 1:2:0, cooled at 10 K/ps", "note": "Over 13 of 24 sites, with a standard error of about 0.21.", "r²SCAN": 1.38, "HSE06": 1.42, "DD-PBE0": 1.44, "HISS": 1.54, "HSE06, relaxed": 1.42}, {"member": "In:Ga:Zn = 1:5:0, cooled at 10 K/ps", "note": "Over 18 of 24 sites, with a standard error of about 0.14.", "r²SCAN": 1.44, "HSE06": 1.48, "DD-PBE0": 1.52, "HISS": 1.63, "HSE06, relaxed": 1.48}, {"member": "In:Ga:Zn = 0:1:0, cooled at 10 K/ps", "note": "Over 21 of 24 sites, with a standard error of about 0.13.", "r²SCAN": 1.61, "HSE06": 1.63, "DD-PBE0": 1.66, "HISS": 1.75, "HSE06, relaxed": 1.64}], "agreement": {"margin": 0.3, "all methods": {"on_each_member's_sign": {"agree": 7, "disagree": 0}, "on_each_pair's_order": {"agree": 0, "disagree": 0, "too_close_to_tell": 21}}, "HSE06 against r²SCAN": {"on_each_member's_sign": {"agree": 7, "disagree": 0}, "on_each_pair's_order": {"agree": 0, "disagree": 0, "too_close_to_tell": 21}, "mean_difference": 0.02, "mean_absolute_difference_as_percent_of_the_mean_size": 2.0, "mean_absolute_difference_in_changes_between_members_as_percent_of_their_mean_size": null}, "DD-PBE0 against r²SCAN": {"on_each_member's_sign": {"agree": 7, "disagree": 0}, "on_each_pair's_order": {"agree": 0, "disagree": 0, "too_close_to_tell": 21}, "mean_difference": 0.0371, "mean_absolute_difference_as_percent_of_the_mean_size": 2.9, "mean_absolute_difference_in_changes_between_members_as_percent_of_their_mean_size": null}, "HISS against r²SCAN": {"on_each_member's_sign": {"agree": 7, "disagree": 0}, "on_each_pair's_order": {"agree": 0, "disagree": 0, "too_close_to_tell": 21}, "mean_difference": 0.13, "mean_absolute_difference_as_percent_of_the_mean_size": 8.4, "mean_absolute_difference_in_changes_between_members_as_percent_of_their_mean_size": null}, "HSE06, relaxed against r²SCAN": {"on_each_member's_sign": {"agree": 7, "disagree": 0}, "on_each_pair's_order": {"agree": 0, "disagree": 0, "too_close_to_tell": 21}, "mean_difference": 0.0186, "mean_absolute_difference_as_percent_of_the_mean_size": 1.9, "mean_absolute_difference_in_changes_between_members_as_percent_of_their_mean_size": null}}}, {"quantity": "the mean over sites of log10 of the rate per second of the lowest hop found at charge +1 (H moves among the metals), at 400 °C", "methods_and_checks": ["Plane-wave PAW DFT, in periodic amorphous cells of about 72 metal atoms that a learned potential quenched and r²SCAN relaxed. r²SCAN found the structures, and the hybrids are single points there. DD-PBE0 has 1/ε∞ of exact exchange, and HISS is a double range-separated hybrid. \"HSE06, relaxed\" is no single point, but has each structure converged again in HSE06. At each charge DFT relaxed starting structures about the site, and for a full shell that stayed there a learned potential proposed more. The lowest form at the site was taken, which needn't be the lowest in the cell. Where hops were searched, it then settled, step by step, into any lower minimum that it reaches with its electrons kept, either over less than 0.2 eV or, if that minimum is no hop away, by a way no higher than its lowest hop. Values are for the settled form unless they say otherwise. Only forms with the H on metal were searched, and a hydroxyl beside trapped electrons may lie lower. Further electrons count as the defect's if a metal within 4.2 Å of the H has a good share of them, so their trap may be a new bond beside it. Some starts at −1 moved metals or an O by 1 to 3 Å to make room for one, and how fast such a form arises is unknown. The learned potential followed up only the first round of those starts, and only where that gave a new or lower form. A hop moves an O or H by over 1.5 Å to another site, or changes what an H is bonded to. It keeps any trapped electrons at every minimum and saddle on its way, and in r²SCAN has a barrier back of at least 0.15 eV. Its barrier is r²SCAN's highest saddle over the start, with no zero-point energy or correction for images. Where it has several, those within 0.1 eV of that one were tested too, and some lower ones, as where its prefactor is large. Its rate adds the waiting time over any of them that lengthens the wait by a quarter or more in some method. An untested one may still be the slowest. A rate is along that one way, and counts no time in any minimum but the start. A hop's end may fall further. A single hop may be undone, so these aren't the activation energies of diffusion. A hop is a site's lowest of its sort in r²SCAN, even where the defect would sooner ionise. A site has no value where none of that sort was converged, and may have none where its search suggests a lower one, so those that have one needn't be typical. Nor has it one in a method in which the hop is shallow, with a filled level at its start or a counted saddle over the conduction edge or within 0.3 eV of it. Rates are from harmonic transition-state theory with quantum modes and no thermal expansion, times Skodje and Truhlar's tunnelling factor for a parabolic barrier. A prefactor is one saddle's rate divided by exp(−barrier/kT), so it includes the zero-point energy, which the barrier leaves out. Every method's rate has r²SCAN's prefactor, in which any other mode within 15 cm⁻¹ of zero counts as 15. Two sites of a cell that give the same values, as where they lead to one form, count once. The methods share their sites, so they can agree on a difference that is only the sites' scatter, and the margin is only about one standard error of a difference. Against the RPA at the same structures, 36 barriers of defects with H were on average 12% lower in r²SCAN, and 7 to 8% in HSE06 and DD-PBE0, while HISS's scattered by 12%. For 24 of bare vacancies, the root mean square difference was 5% in HSE06 and DD-PBE0, 10% in r²SCAN and 14% in HISS. Converged again in cells eight times as large, in r²SCAN at the lower cutoff, 61 barriers moved by 0.10 eV (root mean square; 12% of their mean), and most where the defect rearranges the film widely. Nine more had saddles whose filled level lay over r²SCAN's conduction edge or within 0.3 eV of it, and at least four of those ionised. Even with their electrons kept at the defect, the nine fell by 25% on average (17% in HSE06 at those structures), and two by over 75%. We found no measured barrier or rate that is known to be this defect's, so these values are unchecked. Models of films' anneals and transistors' drift that were built on like calculations have missed their tests against measurements."], "members": [{"member": "In:Ga:Zn = 1:0:0, cooled at 30 K/ps", "note": "Over 11 of 21 sites, with a standard error of about 1.14. In r²SCAN the defect would probably ionise first at 6 of them.", "r²SCAN": 1.8, "HSE06": 1.4, "DD-PBE0": 1.4, "HISS": 0.3, "HSE06, relaxed": 1.5}, {"member": "In:Ga:Zn = 3:1:0, cooled at 10 K/ps", "note": "Over 14 of 24 sites, with a standard error of about 1.13. In r²SCAN the defect would probably ionise first at 3 of them.", "r²SCAN": 0.8, "HSE06": 1.1, "DD-PBE0": 1.0, "HISS": 0.7, "HSE06, relaxed": 1.1}, {"member": "In:Ga:Zn = 2:1:0, cooled at 10 K/ps", "note": "Over 18 of 24 sites, with a standard error of about 1.13. In r²SCAN the defect would probably ionise first at 7 of them.", "r²SCAN": 0.3, "HSE06": 0.3, "DD-PBE0": 0.2, "HISS": -0.3, "HSE06, relaxed": 0.3}, {"member": "In:Ga:Zn = 1:1:0, cooled at 10 K/ps", "note": "Over 18 of 24 sites, with a standard error of about 1.29. In r²SCAN the defect would probably ionise first at 1 of them.", "r²SCAN": 1.9, "HSE06": 1.7, "DD-PBE0": 1.6, "HISS": 0.8, "HSE06, relaxed": 1.8}, {"member": "In:Ga:Zn = 1:2:0, cooled at 10 K/ps", "note": "Over 13 of 24 sites, with a standard error of about 1.53.", "r²SCAN": 3.1, "HSE06": 2.8, "DD-PBE0": 2.6, "HISS": 1.9, "HSE06, relaxed": 2.8}, {"member": "In:Ga:Zn = 1:5:0, cooled at 10 K/ps", "note": "Over 18 of 24 sites, with a standard error of about 1.05.", "r²SCAN": 2.4, "HSE06": 2.1, "DD-PBE0": 1.8, "HISS": 1.0, "HSE06, relaxed": 2.1}, {"member": "In:Ga:Zn = 0:1:0, cooled at 10 K/ps", "note": "Over 21 of 24 sites, with a standard error of about 0.86.", "r²SCAN": 1.4, "HSE06": 1.3, "DD-PBE0": 1.1, "HISS": 0.4, "HSE06, relaxed": 1.3}], "agreement": {"margin": 2.16, "all methods": {"on_each_member's_sign": {"agree": 0, "disagree": 0, "too_close_to_tell": 7}, "on_each_pair's_order": {"agree": 1, "disagree": 0, "too_close_to_tell": 20}}, "HSE06 against r²SCAN": {"on_each_member's_sign": {"agree": 1, "disagree": 0, "too_close_to_tell": 6}, "on_each_pair's_order": {"agree": 1, "disagree": 0, "too_close_to_tell": 20}, "mean_difference": -0.143, "mean_absolute_difference_as_percent_of_the_mean_size": null, "mean_absolute_difference_in_changes_between_members_as_percent_of_their_mean_size": null}, "DD-PBE0 against r²SCAN": {"on_each_member's_sign": {"agree": 1, "disagree": 0, "too_close_to_tell": 6}, "on_each_pair's_order": {"agree": 1, "disagree": 0, "too_close_to_tell": 20}, "mean_difference": -0.286, "mean_absolute_difference_as_percent_of_the_mean_size": null, "mean_absolute_difference_in_changes_between_members_as_percent_of_their_mean_size": null}, "HISS against r²SCAN": {"on_each_member's_sign": {"agree": 0, "disagree": 0, "too_close_to_tell": 7}, "on_each_pair's_order": {"agree": 1, "disagree": 0, "too_close_to_tell": 20}, "mean_difference": -0.986, "mean_absolute_difference_as_percent_of_the_mean_size": null, "mean_absolute_difference_in_changes_between_members_as_percent_of_their_mean_size": null}, "HSE06, relaxed against r²SCAN": {"on_each_member's_sign": {"agree": 1, "disagree": 0, "too_close_to_tell": 6}, "on_each_pair's_order": {"agree": 1, "disagree": 0, "too_close_to_tell": 20}, "mean_difference": -0.114, "mean_absolute_difference_as_percent_of_the_mean_size": null, "mean_absolute_difference_in_changes_between_members_as_percent_of_their_mean_size": null}}}]}